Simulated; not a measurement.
{"formula": "Co2GaAl", "space_group": "P4/mmm", "property": "surface energy and work function", "of": {"face": "(0 0 1)", "termination": "half a plane of Co, with GaAl at 1.46 Å beneath it as cut"}, "method": {"name": "r²SCAN on a slab", "program": "dft", "known_error": "In our r²SCAN tests on four faces of Fe and Ni, work functions were 0.25 to 1.0 eV too low, and Fe's mean surface energy matched measurement; other magnets' are untested."}, "notes": ["The slab was started in the crystal's magnetic order, and no other was tried at the face.", "The surface stress is rough: in our test on one face of a metal, it went from 0.8 to 1.9 N/m with the mesh and the thickness.", "The moments are sizes, for each element's outermost atoms, however deep those lie. Each is within a sphere whose radius is about 0.4 of its atom's shortest bond, so a change in that bond at the face changes the value by that alone.", "The cut leaves half of one plane on each side, and a face that ends in a whole plane can have very different values.", "The cut breaks 25.3 Co–Al (2.47 Å), 25.3 Co–Ga (2.47 Å) and 12.7 Co–Co (2.81 Å) bonds per nm², for the two new faces together.", "The slab is bare and stoichiometric. A learned potential (PET-OMat) chose its cut and starting positions, from which r²SCAN relaxed it. A reconstruction may have been missed, and no other thickness was tried.", "The remaining notes are on the crystal's structure and ground state.", "r²SCAN puts the magnetic metals Cr, Fe and Co too low in energy beside many of their compounds, so one that has been made can seem unstable, most of all where that element is among its competing phases.", "r²SCAN can give a metal moments that are too large, or that the real one lacks, and can choose the wrong order."], "caution": "Some of these results are doubtful; see the notes after them.", "structure": {"cell": {"a": 3.973, "c": 2.919}, "sites": [["Co", "2e", 0, 0.5, 0.5], ["Ga", "1a", 0, 0, 0], ["Al", "1c", 0.5, 0.5, 0]], "relaxed_in": "r²SCAN", "starting_structure": "a calculated one from the Alexandria database", "slab": {"atoms": 32, "thickness_A": 11.7, "surface_cell": {"a": 5.62, "b": 5.62, "gamma": 90.0}}}, "values": {"surface_energy_J_per_m2": 2.6, "work_function_eV": 4.25, "tensile_surface_stress_averaged_over_directions_N_per_m": 1.3, "outer_atoms_move_out_from_slab_middle_A": {"Co": -0.06}, "moment_within_spheres_of_topmost_atoms_μB": {"Co": 1.74}, "their_moment_within_spheres_in_the_crystal_μB": {"Co": 0.71}}, "ground_state": {"method": "r²SCAN", "program": "dft", "energy_above_hull_meV_per_atom": 2, "magnetic_order": "antiferromagnetic"}, "notes_on_the_results": {"notes": ["Those differ slightly, which adds to the error of any difference between the runs, and can by itself fail a check.", "Another cut of this face gives 2.56 J/m², as the mean of its two sides.", "Another cut of this face gives 2.6 J/m²."]}, "run_times": {"this_property": ["The learned potential PET-OMat, first guess at the structure, which DFT may not use (4 atoms): 9 s on 4 vCPUs (AMD EPYC).", "The learned potential PET-OMat, screening and relaxations of candidate slabs, 3 runs (at most 96 atoms): from 19 s (1 face) to 1.9 min (13 faces) on 16 vCPUs, summing to 2.9 min.", "r²SCAN relaxation in a fixed cell, 4 runs (spin-polarised, cell with vacuum): from 40 s (12 atoms, 130 k-points, 5 steps) to 88 s (32 atoms, 49 k-points, 5 steps) on 16 vCPUs (AMD EPYC), summing to 4.7 min.", "r²SCAN single point, 9 runs (spin-polarised): from 15 s (4 atoms, 4,508 k-points) to 3.4 min (32 atoms, 100 k-points, cell with vacuum) on 16 vCPUs (AMD EPYC), summing to 10 min.", "r²SCAN relaxation in a fixed cell (16 atoms, 100 k-points, spin-polarised, cell with vacuum, 7 steps): 7.7 min on 16 vCPUs (AMD EPYC).", "Together these used 6.8 vCPU-hours.", "These runs were for 5 cuts of its faces together."]}}